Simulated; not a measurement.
{"title": "First ligand exchange, on β-Si₃N₄(0001) with 6.0 NH₂ and 6.0 NH per nm²: Ti(OMe)₄ monomer binds at N–H and loses OMe as MeOH", "sort": "first ligand exchange", "process": "Steps of this sort occur in a precursor's half-cycle of atomic layer deposition. These molecules and this surface are one of many combinations that were calculated for comparison, and need not be a working process.", "equation": "N–H* + Ti(OMe)₄ → N–Ti(OMe)₃* + MeOH", "notation": "A star marks what is bound to the surface. OMe is methoxo. Ti(OMe)₄ arrives as a monomer. Such compounds can form dimers or chains, and the energies leave out what it takes to part those.", "surface": "β-Si₃N₄(0001) with 6.0 NH₂ and 6.0 NH per nm²", "molecules": ["Ti(OMe)₄, tetramethoxotitanium", "MeOH, methanol"], "series": [{"series": "on several surfaces: Ti(OMe)₄ monomer binds at X–H and loses OMe as MeOH", "what_changes": "the surface", "here": "β-Si₃N₄(0001) with 6.0 NH₂ and 6.0 NH per nm²"}, {"series": "on β-Si₃N₄(0001) with 6.0 NH₂ and 6.0 NH per nm²: M(OMe)₄ binds at N–H and loses OMe as MeOH", "what_changes": "the central atom M", "here": "Ti (monomer)"}, {"series": "on β-Si₃N₄(0001) with 6.0 NH₂ and 6.0 NH per nm²: TiL₄ binds at N–H and loses L as HL", "what_changes": "the ligand L", "here": "OMe (monomer)"}, {"series": "on β-Si₃N₄(0001) with 6.0 NH₂ and 6.0 NH per nm²: a precursor of Ti binds at N–H and loses OMe as MeOH", "what_changes": "the rest of the precursor", "here": "Ti(OMe)₄ monomer"}], "method": {"slab": "The slab was cut from the bulk crystal, with five atomic planes. Its lowest layers are held at the bulk's places, and their cut bonds are capped with H. Its top was annealed with the learned potential PET-MAD-S 1.6, and r²SCAN+rVV10 then chose among several forms. The cell has r²SCAN+rVV10's own lattice constants. The crystal's own narrow channels run straight through the slab, to its held back. For this record DFT relaxed all but the 60 held atoms of the slab's 159 (Si₄₅N₆₉H₄₅), in a periodic cell of 13.16 by 13.16 Å at 120° (1.50 nm²) that is 27.5 Å high. Any DFT that went into making the slab beforehand, as for its lattice constants, was done in our DFT code, another plane-wave PAW code.", "dft": "Plane-wave PAW DFT in VASP 6.6.1, with a cutoff of 500 eV, the Γ point alone, Gaussian smearing of 0.01 eV and a dipole correction. Each gas is one molecule in a box, at the same cutoff. The PAW datasets are VASP's C_GW_new, H_GW, N_GW_new, O_GW_new, Si and Ti_sv_GW, whose projectors are applied in real space on slabs. Structures were converged on r²SCAN+rVV10's own forces, to 0.03 eV/Å unless a doubt says otherwise, by our optimiser, in which a learned potential only chooses the next point. Each energy is then a single point from a fresh start, with its total moment held at a whole number. Where a closed shell on a slab had orbitals that polarise easily, or a narrow gap, a start with opposed moments was tried too, and a triplet if that won, if the gap was narrow or, in r²SCAN+rVV10, if one atom had filled and empty levels close together. A molecule with a small gap was tried at other total moments. Other methods began from r²SCAN+rVV10's moments, and on a slab kept an open shell's total. The lowest state is given, and that search can miss a lower one. The values in HSE06-D3(BJ), rev-vdW-DF2 and RPBE are such single points on r²SCAN+rVV10's structures, and not those methods' own minima or saddles. RPBE has no dispersion term, so can put a state that dispersion binds, as it does a large adsorbed molecule, far too high. Short launches in RPBE start each run, seed its spins, and print the charges of r²SCAN+rVV10's orbitals, which they then hold still. Their energies and forces, of which VASP can warn, aren't used.", "search": "Paths were searched with the potential PET-MAD (PET-MAD-S 1.6, learned from r²SCAN without spin), with D3(BJ) added. From 18 choices of reacting atoms it relaxed 224 poses with the bonds half made, tried to climb from 32 of them to saddles, and drove the bonds from 20 other starts, and found 47 paths, repeats included. The choices were of these sorts: at an NH₂ bonded to one Si, with that group's own hydrogen; at an NH bonded to two Si, with that group's own hydrogen; at an NH₂ bonded to one Si, with the proton of a neighbour, an NH bonded to two Si; at an NH bonded to two Si, with the proton of a neighbour, an NH₂ bonded to one Si; at an NH bonded to two Si, with that group's own hydrogen, from a start that also touches an NH₂ bonded to one Si; at an NH₂ bonded to one Si, with that group's own hydrogen, from a start that also touches an NH bonded to two Si; at an NH₂ bonded to one Si, with that group's own hydrogen, from a start that also touches an NH₂ bonded to one Si. A second learned potential made 192 further searches for saddles and relaxed 200 poses of the adsorbed gas. 8 of the lowest paths were then tried in DFT. The record gives one that runs downhill from the gas if there is one, and otherwise the lowest, preferring those without side reactions. Each saddle has a negative curvature in DFT, and was followed down on both sides. A lower path, or another reaction altogether, may exist. Any barrier between the gas and the path's start wasn't searched for in DFT.", "clusters": "A value “on a cluster” is the slab's in HSE06-D3(BJ), plus the named method's less HSE06-D3(BJ)'s on C4H21N3O4Si2Ti, which is cut from each structure around the reacting atoms, with H on its 5 cut bonds. A gas is its own cluster. Those runs are PySCF's, all-electron and scalar-relativistic (X2C), with density fitting and no counterpoise correction. The functionals are in x2c-TZVPPall with added diffuse functions, and the VV10 and rVV10 terms are evaluated on densities that were converged without them. Whatever the cluster leaves out, such as most of a molecule's binding by dispersion, stays the hybrid's. As a test of the cut, the change from r²SCAN+rVV10 to HSE06-D3(BJ) in the barrier differs by 0.01 eV between cluster and slab, or 2% of that value. In six other cases, ωB97M-V's values on a cluster lay a mean 0.07 eV (6%) from its values on the whole slab in our DFT code, mostly binding more, and 0.19 eV (25%) for one adsorption.", "zero_point_terms": "They are harmonic, from the vibrations of 17 atoms at and around the reacting bonds, with all the others held. Each is for r²SCAN+rVV10's own states, and needn't suit a method whose value is between others. None is given for a value whose free molecule isn't wholly among those atoms. DFT's are from central differences of 0.03 Å, which soften the turning of an X–H, so that a free H₂'s or HF's reads up to about 200i cm⁻¹. "}, "known_errors": ["This sort of step missed our check against measurements. Against 4 measured apparent activation energies, of silanes with silica's OH and of water with Al–CH₃, with zero-point terms added, r²SCAN+rVV10 was off by 0.27 eV on average (31% of their mean size), and too low in 2. On the same structures the error was 0.26 eV (30%) in HSE06-D3(BJ), 0.28 eV (33%) in rev-vdW-DF2, 0.48 eV (56%) in RPBE. Of 5 differences over 0.3 eV between those cases, r²SCAN+rVV10 had the right sign in 3, and was off by 0.45 eV (55%) on average. One reference was measured in supercritical CO₂, and one is our slope through two measured rates. No barrier of a metal precursor, or on a nitride, was checked. As a rough test of energies, one molecule's ligand exchanges in r²SCAN+rVV10 released this share of a whole cycle's measured heat, which includes the film's condensation: 72% for Al₂O₃. These checks, and any counts of repeated searches, are from calculations in our DFT code, another code. On our DFT code's structures for 81 cases, VASP's barriers and energies differed from that code's by a mean 0.016 eV in r²SCAN+rVV10 (1.4% of their mean size), by 0.009 eV or less in HSE06-D3(BJ) and RPBE (under 1%), and by 0.031 eV in rev-vdW-DF2 (3%). In the 38 quickest of 64 cases that were repeated whole, r²SCAN+rVV10's values differed by a median 0.013 eV (1%). But three of those searches ended with another path or site, and had values up to fourfold, or 1.5 eV, apart.", "In 97 random steps of this kind, searched with one potential, a second search with twice the tries found a path more than 0.1 eV lower, or one with no barrier, in 16, where barriers averaged 0.9 eV. Three slower ones hadn't ended, and neither search can find a mechanism that wasn't among its routes.", "In our DFT code, a finer k-mesh moved barriers and reaction energies by under 0.01 eV on average (under 1%), and by 0.17 eV at most.", "Energies are electronic ones, extrapolated to no smearing, with no zero-point, thermal or entropy terms and no spin–orbit coupling. They hold for this slab and coverage, and the slab's size wasn't varied for this case."], "reacting_bonds": {"site_and_mechanism": "at an NH₂ bonded to one Si, with that group's own hydrogen, from a start that also touches an NH₂ bonded to one Si (as the search began, since a pair that it drew together doesn't meet on the path)", "bonds_to_form": ["H147–O162", "Ti160–N143"], "bonds_to_break": ["N143–H147"], "pairs_that_the_search_drew_together": ["Ti160–N134"], "bonds_free_to_break_or_stay": ["Ti160–O162"]}, "outcome": "One saddle was found on the path. The path's largest rise is from the path's start to the products apart.", "values": [{"quantity": "barrier", "definition": "The energy of the saddle less that of the path's start.", "eV": {"r²SCAN+rVV10": 0.71, "HSE06-D3(BJ)": 0.66, "rev-vdW-DF2": 0.65, "RPBE": 0.61, "ωB97M-V on a cluster": 0.77}, "agreement": "The slab's 3 methods with dispersion span 0.06 eV, or 8% of r²SCAN+rVV10's value.", "zero_point_term_to_add_eV": {"r²SCAN+rVV10": -0.14}}, {"quantity": "saddle's energy from the gas", "definition": "The energy of the saddle less that of the reactants apart. It's negative where the saddle lies below the gas's level.", "eV": {"r²SCAN+rVV10": -0.27, "HSE06-D3(BJ)": -0.27, "rev-vdW-DF2": -0.09, "RPBE": 1.35, "ωB97M-V on a cluster": -0.2}, "agreement": "The slab's 3 methods with dispersion agree on the sign, and span 0.18 eV, or 67% of r²SCAN+rVV10's value. RPBE, without dispersion, has the opposite sign to r²SCAN+rVV10."}, {"quantity": "reverse barrier", "definition": "The energy of the saddle less that of the path's end.", "eV": {"r²SCAN+rVV10": 0.23, "HSE06-D3(BJ)": 0.3, "rev-vdW-DF2": 0.25, "RPBE": 0.41, "ωB97M-V on a cluster": 0.41}, "agreement": "The slab's 3 methods with dispersion span 0.07 eV, or 30% of r²SCAN+rVV10's value.", "zero_point_term_to_add_eV": {"r²SCAN+rVV10": -0.12}}, {"quantity": "largest rise", "definition": "Each method's own largest rise from one state to a later one, between the reactants and the products, among the states that it calculated. In r²SCAN+rVV10 it's from the path's start to the products apart.", "eV": {"r²SCAN+rVV10": 1.07, "HSE06-D3(BJ)": 0.81, "rev-vdW-DF2": 0.9, "RPBE": 1.35, "ωB97M-V on a cluster": 0.88}, "agreement": "The slab's 3 methods with dispersion span 0.26 eV, or 24% of r²SCAN+rVV10's value.", "zero_point_term_to_add_eV": {"r²SCAN+rVV10": -0.08}}, {"quantity": "adsorption energy", "definition": "The energy of the path's start less that of the reactants apart. It's negative where the gas binds, before it reacts. Only places near the reacting sites were searched.", "eV": {"r²SCAN+rVV10": -0.98, "HSE06-D3(BJ)": -0.93, "rev-vdW-DF2": -0.74, "RPBE": 0.75, "ωB97M-V on a cluster": -0.97}, "agreement": "The slab's 3 methods with dispersion agree on the sign, and span 0.24 eV, or 24% of r²SCAN+rVV10's value. RPBE, without dispersion, has the opposite sign to r²SCAN+rVV10."}, {"quantity": "reaction energy", "definition": "The energy of the products apart less that of the reactants apart. It's negative where the step releases energy. The surface after was relaxed from this path's end, and may not be in its lowest form.", "eV": {"r²SCAN+rVV10": 0.09, "HSE06-D3(BJ)": -0.12, "rev-vdW-DF2": 0.17, "RPBE": 0.91, "ωB97M-V on a cluster": -0.09}, "agreement": "The slab's 3 methods with dispersion disagree on the sign, and span 0.29 eV. RPBE, without dispersion, has the same sign as r²SCAN+rVV10. ωB97M-V on a cluster has the opposite sign to r²SCAN+rVV10."}, {"quantity": "reaction energy before anything leaves", "definition": "The energy of the path's end less that of the reactants apart.", "eV": {"r²SCAN+rVV10": -0.5, "HSE06-D3(BJ)": -0.56, "rev-vdW-DF2": -0.33, "RPBE": 0.94, "ωB97M-V on a cluster": -0.61}, "agreement": "The slab's 3 methods with dispersion agree on the sign, and span 0.23 eV, or 46% of r²SCAN+rVV10's value. RPBE, without dispersion, has the opposite sign to r²SCAN+rVV10."}, {"quantity": "desorption energy of what leaves", "definition": "The energy of the products apart less that of the path's end. It includes the surface's relaxation afterwards, and no barrier to it was searched for.", "eV": {"r²SCAN+rVV10": 0.59, "HSE06-D3(BJ)": 0.45, "rev-vdW-DF2": 0.5, "RPBE": -0.03, "ωB97M-V on a cluster": 0.52}, "agreement": "The slab's 3 methods with dispersion agree on the sign, and span 0.14 eV, or 24% of r²SCAN+rVV10's value.", "zero_point_term_to_add_eV": {"r²SCAN+rVV10": -0.06}}], "rate_constants": {"about": "log₁₀ of rates in s⁻¹ over one saddle at one site, by harmonic transition-state theory. Each takes its method's energies, and r²SCAN+rVV10's quantum vibrations of the atoms that the zero-point terms cover, with those under 50 cm⁻¹ raised to that. The spread is that of the methods with dispersion. It isn't the whole error, since tunnelling, other paths, anharmonic motion and the other atoms' entropy are left out. None is given where a barrier is too low for the theory, or from a molecule that the method binds by under 3kT. They haven't been checked against measurements, and aren't rates of growth or etching.", "tables": [{"of": "From the path's start over the saddle. The molecule can desorb instead, so this doesn't rank gases by how readily they react. The products lie above this saddle, so the whole step can be far slower.", "rates": [{"celsius": 100, "log10_per_second": {"r²SCAN+rVV10": 5.4, "HSE06-D3(BJ)": 6.0, "rev-vdW-DF2": 6.1, "RPBE": null, "ωB97M-V on a cluster": 4.6}, "spread_in_decades": 1.5}, {"celsius": 200, "log10_per_second": {"r²SCAN+rVV10": 7.1, "HSE06-D3(BJ)": 7.5, "rev-vdW-DF2": 7.6, "RPBE": null, "ωB97M-V on a cluster": 6.4}, "spread_in_decades": 1.2}, {"celsius": 300, "log10_per_second": {"r²SCAN+rVV10": 8.2, "HSE06-D3(BJ)": 8.6, "rev-vdW-DF2": 8.6, "RPBE": null, "ωB97M-V on a cluster": 7.6}, "spread_in_decades": 1.0}, {"celsius": 400, "log10_per_second": {"r²SCAN+rVV10": 8.9, "HSE06-D3(BJ)": 9.3, "rev-vdW-DF2": 9.3, "RPBE": null, "ωB97M-V on a cluster": 8.5}, "spread_in_decades": 0.8}]}, {"of": "Backwards from the path's end over the saddle. The molecule can desorb instead, so this doesn't rank gases by how readily they react.", "rates": [{"celsius": 100, "log10_per_second": {"r²SCAN+rVV10": 11.2, "HSE06-D3(BJ)": 10.3, "rev-vdW-DF2": 10.9, "RPBE": null, "ωB97M-V on a cluster": 8.7}, "spread_in_decades": 2.5}, {"celsius": 200, "log10_per_second": {"r²SCAN+rVV10": 11.5, "HSE06-D3(BJ)": 10.8, "rev-vdW-DF2": 11.3, "RPBE": null, "ωB97M-V on a cluster": 9.6}, "spread_in_decades": 1.9}, {"celsius": 300, "log10_per_second": {"r²SCAN+rVV10": 11.7, "HSE06-D3(BJ)": 11.1, "rev-vdW-DF2": 11.6, "RPBE": null, "ωB97M-V on a cluster": 10.1}, "spread_in_decades": 1.6}, {"celsius": 400, "log10_per_second": {"r²SCAN+rVV10": 11.9, "HSE06-D3(BJ)": 11.4, "rev-vdW-DF2": 11.7, "RPBE": null, "ωB97M-V on a cluster": 10.5}, "spread_in_decades": 1.4}]}]}, "notes": ["A separate search over sites and conformers found no product of this equation alone that lies more than 0.05 eV below this path's.", "HSE06-D3(BJ)'s exact exchange is on VASP's coarser grid (PRECFOCK = Fast). "], "states": {"about": "All of these are r²SCAN+rVV10's, unless a key names another method. An atom's number is its place in the cell, and a bonded neighbour is any atom within about 1.3 times the sum of the covalent radii, which at a saddle can be a mere contact. Energies count from the surface before the step, with any arriving gas far away. An imaginary wavenumber is from DFT's curvature along a direction that the optimiser's model gave, so its size is roughly a lower limit. Stiff vibrations are the harmonic ones above 1300 cm⁻¹, of the atoms around the reacting bonds alone. A slab's gap and edges are those of the whole thin slab at its k-points, surface states and underside included, so they aren't the material's own. Where a molecule has no bound empty level, its LUMO is a state of its box. The dipole is the whole cell's, and is positive where its positive end is on top. Bader's charges are from VASP's smooth valence density, in basins that critic2 found, and in tests lay up to 0.23 e from those of our DFT code (about 6% of Si's, and 10% of H's). ", "in_order": [{"state": "the surface before the step", "is": "a minimum", "lengths_Å": {"N143–H147": 1.01}, "stiff_vibrations_per_cm": [1524, 1529, 3501, 3502, 3601, 3602], "bonded_neighbours_Å": {"N134": "H140 1.01, H137 1.01, Si86 1.73", "N143": "H149 1.01, H147 1.01, Si89 1.73", "H147": "N143 1.01"}, "bader_charges_e": {"N134": -1.65, "N143": -1.66, "H147": 0.42}, "gap_eV": {"r²SCAN+rVV10": 3.7, "HSE06-D3(BJ)": 4.14}, "band_edges_from_the_vacuum_eV": {"r²SCAN+rVV10": {"highest_filled": -4.24, "lowest_empty": -0.54}, "HSE06-D3(BJ)": {"highest_filled": -4.87, "lowest_empty": -0.73}}, "dipole_e_Å": 0.75}, {"state": "the arriving gas", "is": "a molecule of TiC₄H₁₂O₄", "lengths_Å": {"Ti160–O162": 1.8}, "stiff_vibrations_per_cm": [1464, 1478, 1483, 2979, 3046, 3051], "bonded_neighbours_Å": {"Ti160": "O172 1.80, O177 1.80, O162 1.80, O167 1.80", "O162": "C161 1.40, Ti160 1.80"}, "bader_charges_e": {"Ti160": 2.24, "O162": -1.16}, "homo_lumo_gap_eV": {"r²SCAN+rVV10": 4.83, "HSE06-D3(BJ)": 6.11}}, {"state": "the path's start", "is": "a minimum", "energy_eV": -0.98, "lengths_Å": {"H147–O162": 2.41, "Ti160–N143": 2.2, "N143–H147": 1.02, "Ti160–N134": 3.75, "Ti160–O162": 1.89}, "bonded_neighbours_Å": {"N134": "H140 1.01, H137 1.02, Si86 1.71", "N143": "H147 1.02, H149 1.02, Si89 1.78, Ti160 2.20", "H147": "N143 1.02", "Ti160": "O172 1.82, O177 1.84, O167 1.88, O162 1.89, N143 2.20", "O162": "C161 1.40, Ti160 1.89"}, "bader_charges_e": {"N134": -1.72, "N143": -1.63, "H147": 0.45, "Ti160": 2.26, "O162": -1.2, "sum over the atoms from the gas": -0.12}, "gap_eV": {"r²SCAN+rVV10": 2.93, "HSE06-D3(BJ)": 4.06}, "dipole_e_Å": 0.39}, {"state": "the saddle", "is": "a saddle", "energy_eV": -0.27, "lengths_Å": {"H147–O162": 1.19, "Ti160–N143": 2.06, "N143–H147": 1.31, "Ti160–N134": 3.83, "Ti160–O162": 2.21}, "angles_deg": {"N143–H147–O162": 148, "Ti160–O162–H147": 69, "H147–N143–Ti160": 74, "O162–Ti160–N143": 69}, "imaginary_wavenumber_per_cm": 920, "bonded_neighbours_Å": {"N134": "H140 1.01, H137 1.02, Si86 1.72", "N143": "H149 1.03, H147 1.31, Si89 1.74, Ti160 2.06", "H147": "O162 1.19, N143 1.31, Ti160 2.11", "Ti160": "O167 1.80, O172 1.81, O177 1.83, O162 2.21, N143 2.06, H147 2.11", "O162": "H147 1.19, C161 1.42, Ti160 2.21"}, "bader_charges_e": {"N134": -1.68, "N143": -1.76, "H147": 0.56, "Ti160": 2.24, "O162": -1.22}, "gap_eV": {"r²SCAN+rVV10": 2.43, "HSE06-D3(BJ)": 3.57}, "dipole_e_Å": 0.71}, {"state": "the path's end", "is": "a minimum", "energy_eV": -0.5, "lengths_Å": {"H147–O162": 0.97, "Ti160–N143": 1.9, "N143–H147": 2.82, "Ti160–N134": 4.18, "Ti160–O162": 2.39}, "bonded_neighbours_Å": {"N134": "H140 1.01, H137 1.01, Si86 1.72", "N143": "H149 1.03, Si89 1.72, Ti160 1.90", "H147": "O162 0.97", "Ti160": "O167 1.83, O172 1.83, O177 1.84, O162 2.39, N143 1.90", "O162": "H147 0.97, C161 1.43, Ti160 2.39"}, "bader_charges_e": {"N134": -1.66, "N143": -1.76, "H147": 0.66, "Ti160": 2.22, "O162": -1.23}, "gap_eV": {"r²SCAN+rVV10": 2.91, "HSE06-D3(BJ)": 4.01}, "dipole_e_Å": 0.72}, {"state": "the surface after the step", "is": "a minimum", "lengths_Å": {"Ti160–N143": 1.89, "Ti160–N134": 4.15}, "stiff_vibrations_per_cm": [1538, 3317, 3490, 3609], "bonded_neighbours_Å": {"N134": "H140 1.01, H137 1.01, Si86 1.72", "N143": "H149 1.03, Si89 1.72, Ti160 1.89", "Ti160": "O172 1.78, O167 1.82, O177 1.82, N143 1.89"}, "bader_charges_e": {"N134": -1.69, "N143": -1.76, "Ti160": 2.21}, "gap_eV": {"r²SCAN+rVV10": 2.62, "HSE06-D3(BJ)": 3.75}, "band_edges_from_the_vacuum_eV": {"r²SCAN+rVV10": {"highest_filled": -4.3, "lowest_empty": -1.68}, "HSE06-D3(BJ)": {"highest_filled": -4.91, "lowest_empty": -1.16}}, "dipole_e_Å": 0.71}, {"state": "the leaving gas", "is": "a molecule of CH₄O", "lengths_Å": {"H147–O162": 0.96}, "stiff_vibrations_per_cm": [1370, 1467, 1488, 1502, 2984, 3039, 3112, 3801], "bonded_neighbours_Å": {"H147": "O162 0.96", "O162": "H147 0.96, C161 1.42"}, "bader_charges_e": {"H147": 0.61, "O162": -1.17}, "homo_lumo_gap_eV": {"r²SCAN+rVV10": 6.36, "HSE06-D3(BJ)": 7.05}}]}, "structures": {"about": "Positions in Å of the reacting groups and the atoms that hold them, with the vacuum along +z. The slab is periodic in its plane, so two bonded atoms may be printed a cell apart. The minima and saddles are r²SCAN+rVV10's.", "the path's start": "Si86 1.53 9.79 13.03; Si89 3.88 11.60 12.98; N134 2.06 8.95 14.42; H137 2.03 9.48 15.29; H140 1.75 8.00 14.54; N143 4.47 12.39 14.47; H147 4.28 13.39 14.46; H149 5.49 12.32 14.47; Ti160 3.58 11.77 16.38; C161 2.79 14.62 17.04; O162 2.71 13.45 16.28; H163 1.79 15.07 17.16; H164 3.21 14.41 18.03; H165 3.43 15.36 16.54; C166 4.44 8.90 16.63; O167 4.56 10.19 16.08; H168 3.51 8.80 17.20; H169 5.28 8.69 17.30; H170 4.44 8.15 15.83; C171 5.33 11.53 18.72; O172 4.46 12.26 17.90; H173 4.78 10.82 19.35; H174 5.88 12.22 19.37; H175 6.05 10.96 18.11; C176 0.87 11.17 17.44; O177 2.06 10.81 16.79; H178 0.84 10.72 18.44; H179 0.01 10.81 16.87; H180 0.79 12.26 17.55", "the saddle": "Si86 1.54 9.81 13.02; Si89 3.90 11.61 13.01; N134 2.07 8.99 14.44; H137 1.99 9.54 15.29; H140 1.74 8.04 14.57; N143 4.46 12.39 14.47; H147 3.86 13.37 15.09; H149 5.45 12.63 14.35; Ti160 4.00 11.69 16.35; C161 3.85 14.91 16.67; O162 3.29 13.76 16.06; H163 3.04 15.52 17.10; H164 4.54 14.63 17.47; H165 4.38 15.52 15.93; C166 4.38 8.66 16.63; O167 4.62 10.00 16.27; H168 3.40 8.57 17.10; H169 5.15 8.32 17.34; H170 4.42 8.02 15.74; C171 6.18 11.77 18.33; O172 5.11 12.34 17.62; H173 5.85 11.47 19.33; H174 6.98 12.51 18.44; H175 6.58 10.90 17.81; C176 1.35 11.93 17.67; O177 2.29 11.28 16.85; H178 1.62 11.81 18.73; H179 0.36 11.49 17.51; H180 1.31 13.00 17.44", "the path's end": "Si86 1.54 9.80 13.02; Si89 3.90 11.63 13.01; N134 2.10 9.00 14.43; H137 2.11 9.58 15.26; H140 1.76 8.07 14.63; N143 4.38 12.55 14.37; H147 3.33 14.93 15.48; H149 5.32 12.93 14.21; Ti160 4.11 12.20 16.22; C161 4.22 15.48 17.12; O162 3.52 14.52 16.34; H163 4.19 15.15 18.16; H164 5.27 15.55 16.81; H165 3.75 16.46 17.02; C166 4.24 9.29 17.00; O167 4.60 10.44 16.30; H168 3.22 9.39 17.42; H169 4.93 9.11 17.84; H170 4.26 8.42 16.33; C171 6.61 12.29 17.78; O172 5.44 12.88 17.28; H173 6.50 12.06 18.85; H174 7.46 12.98 17.67; H175 6.85 11.36 17.25; C176 1.55 12.55 17.77; O177 2.36 11.99 16.77; H178 1.99 12.42 18.77; H179 0.57 12.06 17.77; H180 1.40 13.62 17.60"}, "run_times": ["search for the step's paths with the learned potential PET-MAD and D3(BJ) (180 atoms): 13,073 s on 16 vCPUs (AMD EPYC).", "first guesses at the step's saddles with the learned potential PET-MAD and D3(BJ) (180 atoms): 992 s on 16 vCPUs (AMD EPYC).", "searches for saddles and their ends with a learned potential, and not DFT, 3 runs (180 atoms): 32 to 485 s each on one shared H100.", "relaxations with a learned potential, and not DFT, 2 runs (174 to 180 atoms): 36 to 64 s each on one shared H100.", "checks of the proposed structures with the learned potential PET-MAD and D3(BJ), 2 runs (180 atoms): 75 to 2,216 s each on 8 vCPUs (AMD EPYC, Intel Xeon).", "search for the lowest product with the learned potential PET-MAD and D3(BJ) (180 atoms): 700 s on 16 vCPUs (AMD EPYC).", "single points of a molecule or a capped cluster in HSE06-D3(BJ), ωB97M-V, r²SCAN+rVV10, in a triple-zeta basis, in PySCF, 3 runs (6 to 21 atoms): 25 to 154 s each on 8 vCPUs (AMD EPYC, Intel Xeon).", "single points of a molecule or a capped cluster in HSE06-D3(BJ), ωB97M-V, r²SCAN+rVV10, in a triple-zeta basis, in PySCF, 4 runs (29 to 35 atoms): 246 to 508 s each on 16 vCPUs (AMD EPYC)."]}